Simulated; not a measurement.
{"formula": "RbAl3P6O20", "space_group": "C222_1", "property": "band gap", "method": {"name": "HSE06, without phonons or spin–orbit coupling, but for the values that name the coupling", "program": "dft"}, "notes": ["Coordinates of k are in the reciprocal axes of the conventional cell."], "values": {"band_gap_eV": 7.55, "gap_type": "indirect, but nearly direct", "valence_top_at": "zone-boundary point k = (0, 1, 0)", "conduction_bottom_at": "Γ", "least_direct_gap_eV": 7.57, "least_direct_gap_at": "Γ", "band_gap_with_spin_orbit_eV": 7.55}, "structure": {"cell": {"a": 9.909, "b": 12.928, "c": 11.96}, "sites": [["Rb", "4a", 0.0231, 0, 0], ["Al", "4a", 0.6324, 0, 0], ["Al", "4b", 0, 0.2069, 0.25], ["Al", "4b", 0, 0.748, 0.25], ["P", "8c", 0.0531, 0.2939, 0.4889], ["P", "8c", 0.2299, 0.3642, 0.3176], ["P", "8c", 0.2361, 0.4318, 0.7767], ["O", "8c", 0.0113, 0.2108, 0.4076], ["O", "8c", 0.0348, 0.3903, 0.0164], ["O", "8c", 0.0737, 0.2525, 0.6042], ["O", "8c", 0.1216, 0.1452, 0.7975], ["O", "8c", 0.1271, 0.3529, 0.7861], ["O", "8c", 0.128, 0.1028, 0.238], ["O", "8c", 0.1363, 0.3079, 0.242], ["O", "8c", 0.1901, 0.484, 0.3162], ["O", "8c", 0.2004, 0.3351, 0.445], ["O", "8c", 0.2459, 0.4917, 0.8877]], "relaxed_in": "r²SCAN", "starting_structure": "a measured one from the Crystallography Open Database"}, "ground_state": {"method": "r²SCAN", "program": "dft", "energy_above_hull_meV_per_atom": 0, "band_gap_eV": 6.38, "magnetic_order": "none"}, "notes_on_the_results": {"notes": ["Spin–orbit coupling doesn't change the gap in r²SCAN on this structure, and so is taken not to change HSE06's."], "on_the_method": {"known_error": "In our tests on 19 crystals other than halides to which it gave over 6 eV, HSE06 missed the measured gap, mostly an edge of absorption, by 0.65 eV on average, and was usually too narrow."}}, "run_times": {"this_property": ["HSE06 single point with band energies (60 atoms, 8 k-points, bands at 3 k-points): 37 s on 32 vCPUs (AMD EPYC).", "r²SCAN+SOC single point with band energies (60 atoms, 16 k-points, with a search for the band edges over many further k-points): 4.6 min on 16 vCPUs (AMD EPYC).", "Together these used 93 vCPU-minutes.", "Of these, the runs added for a study of the band edges with spin–orbit coupling (methods run: r²SCAN+SOC) used 73 vCPU-minutes.", "A calculation may also rest on runs that weren't added for it."]}}